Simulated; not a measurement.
{"title": "Selective deposition: WCl₅ [tungsten pentachloride] on a layer of the inhibitor SiMe₃(NMe₂) [(dimethylamino)trimethylsilane] on amorphous SiO₂ with 4.1 OH per nm²", "layer": {"each_molecule_binds_by": "SiMe₃(NMe₂) + H* → SiC₃H₉* + C₂H₇N", "molecules_in_the_full_cell": 4, "molecules_per_nm2": 2.8, "note": "The layer is taken as given here, whether or not it would form and last at a process's temperature."}, "notation": "A star marks what is bound to the surface, and an inhibitor's group is written as its formula in square brackets.", "series": [{"series": "Selective deposition: WCl₅ [tungsten pentachloride] on a layer of SiMe₃(NMe₂) [(dimethylamino)trimethylsilane] on each surface", "what_changes": "the surface"}, {"series": "Selective deposition: each precursor on a layer of SiMe₃(NMe₂) [(dimethylamino)trimethylsilane] on amorphous SiO₂ with 4.1 OH per nm²", "what_changes": "the precursor"}, {"series": "Selective deposition: WCl₅ [tungsten pentachloride] on a layer of each inhibitor on amorphous SiO₂ with 4.1 OH per nm²", "what_changes": "the inhibitor"}], "method": {"slab": "The slab was cut from a glass that the learned potential PET-MAD-S 1.6 quenched from the melt, and that r²SCAN+rVV10 relaxed to zero stress. Its lower part is held, and the cut bonds there are capped with H or OH. That potential chose which silanols to condense, and annealed the top, and r²SCAN+rVV10 then chose among several forms. Learned potentials proposed the layer's packing. For this record DFT relaxed all but the 34 held atoms of the slab's 149 (Si₃₃C₁₂H₄₄O₆₀), in a periodic cell of 12.05 by 12.04 Å at 91° (1.45 nm²) that is 30 Å high. Those atoms and that height are the full layer's.", "dft": "Plane-wave PAW DFT, with a cutoff of 540 eV (around which the plane waves fade out), the Γ point alone, Gaussian smearing of 0.01 eV and a dipole correction. Each gas is one molecule in a box, at the same cutoff. Structures were converged on r²SCAN+rVV10's own forces, to 0.05 eV/Å, or at worst 0.1, unless a doubt says otherwise, by our optimiser, in which a learned potential only chooses the next point. Each energy is then a single point with a search for lower electronic states, magnetic ones included. The values in HSE06-D3(BJ), optB88-vdW and rev-vdW-DF2 are such single points on r²SCAN+rVV10's structures, and not those methods' own minima or saddles.", "search": "The structures were proposed by the potential PET-MAD (PET-MAD-S 1.6, learned from r²SCAN without spin), with D3(BJ) added. For binding, the whole precursor was dropped on the layer from up to 32 starts, and the lowest were briefly annealed with the layer. A reaction's own start counts as bound too, unless the potential's way in to it has a hump that would hinder it. A lower start behind such a hump is noted, or listed as a reaction if it binds by over 1.8 eV. Each search's energies count from the lowest, in DFT, of a few forms of the layer alone, among them any lower one that it had itself made. These reactions were searched, unless a note says otherwise: the sort that is fastest on the clean face and up to two others, at the roomiest places that the layer leaves, and the likeliest of a few sorts of attack on the inhibitor. For each, the precursor was lowered into the layer from up to 32 starts, held with its bonds half made, and annealed. The lowest structures were climbed to saddles, or scanned along those bonds. Where the top was low, the precursor was also drawn back out by stages, to look for a higher point on its way in. DFT then converged the best path's top and its products, but didn't follow the path between them. A saddle has a negative curvature in DFT along the reacting bonds, and may have soft unstable motions besides. Where none was reached, the top is a structure that springs held, without the springs' energy, which can lie above or below the true saddle. Where the way in has a top too, the values are for the one whose free energy at 500 K is estimated to be higher, and each rate takes whichever is higher by its own method and temperature. A second learned potential also annealed some of the best structures, and its structure is used where DFT found that clearly lower. A lower pose or path, or another reaction altogether, may exist.", "states": "All of these are r²SCAN+rVV10's, unless a key names another method. An atom's number is its place in the cell, and a bonded neighbour is any atom within about 1.3 times the sum of the covalent radii, which at a saddle can be a mere contact. Energies count from the surface before the step, with any arriving gas far away. Atoms' moments are Hirshfeld's. A slab's gap and edges are those of the whole thin slab at its k-points, surface states and underside included, so they aren't the material's own. The dipole is the whole cell's, and is positive where its positive end is on top. The room above a site is the mean distance to the inhibitors' nearest heavy atom from points 1.5, 3 and 4.5 Å above it, each counted up to 6 Å. Positions are those of the precursor and the atoms that hold it, with the vacuum along +z.", "rates": "Rates are by transition-state theory, from each named method's energies on r²SCAN+rVV10's structures, with a value for each temperature. The spread is the range of the methods' logarithms. rev-vdW-DF2 and optB88-vdW are close kin, so their agreement shows little. Gases are ideal, with their translation, rigid rotation, symmetry number and spin. Vibrations from the clean face are r²SCAN+rVV10's harmonic ones for the same sort of state without the inhibitor, so they leave out any entropy that crowding takes. Estimated vibrations come from a rule of ours, which turns a gas's rigid motions into soft vibrations and is fitted to calculated ones, so their prefactors are only typical ones. On 919 calculated states, most of them outside that fit, it misses the free energy's thermal part by 12% on average (about 13-fold in a rate at 280 °C), and by far more with bulky ligands, so it's shifted to match a like calculated state where there is one. Every site is taken to cover 0.2 nm², to match the calculated one, to ignore its neighbours and to trap each molecule that strikes it while it's empty. Desorption follows from that by detailed balance. “At once” marks a constant over kT/h, about 10¹³ s⁻¹, where this theory fails and no spread is given. A reaction's rate is how fast an unreacted site is converted for good, if that were its only reaction. A product can fall back until its by-product leaves, or until a further step uses it up, which is assumed to take a second. Only the time that a site spends unreacted is counted, so a rate can exceed that step's. The rate includes the wait for a molecule, so it can't exceed the collisions, and methods that all reach that limit may still differ on the barrier. Tunnelling, other conformers and a weakly bound molecule's free gliding are left out, so the spread isn't the whole error. These are single steps on an ideal face, and not rates of growth."}, "known_errors": ["This method's transition states missed our check against measurements: r²SCAN+rVV10 put 18 of 19, mostly of small molecules on silicon and metals, lower against the gas than experiments do, and was off by 0.38 eV on average (76% of their mean size, or 3.7 decades in a rate at 250 °C), and rev-vdW-DF2 by 0.30 eV (59%). A second check judged r²SCAN+rVV10's mean errors by pass marks that we fixed beforehand. Its measurements are mostly of small molecules, and its desorptions mostly of weakly bound ones, near 200 K. The 55 free-energy barriers to desorption from metals were 22% off, mostly too high, which passes, but is no better than guessing one value for all (rev-vdW-DF2 was 30% off, mostly too low, and misses). Without Au and Ag r²SCAN+rVV10's error is 32%, which would miss. The 31 on bare oxides and graphite were 18% off, which passes (rev-vdW-DF2 was 29% off, and misses). The 20 prefactors of desorption were 1.5 decades off, mostly too high, which only just passes, but is no better than guessing one value for all. The 16 free-energy barriers to a first reaction on metals were 26% off, mostly too low, which misses (rev-vdW-DF2 was 26% off, mostly too low, and misses). The 14 free-energy barriers to a layer's decomposition on metals were 51% off, mostly too high, which misses, and is no better than guessing one value for all (rev-vdW-DF2 was 50% off, and misses). The worst was four times too high, in a perfect layer that left its fragments no free site, and 3 more layers gave no value. The 10 chances that a precursor reacts at a collision were 4.2 decades off, too high in 8, which misses, and is no better than guessing one value for all (rev-vdW-DF2 was 4.0 decades off, too high in 8, and misses). About half of those references are our estimates from the dose that saturates a face, whereas the calculation is for its best site. The 12 chances that H₂ or CH₄ reacts at a collision with a metal were 1.6 decades off, too high in 12, which passes (rev-vdW-DF2 was 1.0 decades off, too high in 10, and passes). The 43 full layers' densities were 27% off, which misses. On metals the outcome was right for 42 of 43 molecules that react on heating, and 18 of 27 that leave whole, which misses. Another 5 of its slowest cases hadn't ended. No rate was checked for a precursor of Mo, Ru or Hf, on a native oxide, or for any precursor on a layer.", "The layer is one packing in a small periodic cell, on an ideal slab, and a missing molecule repeats in every cell. A real layer has a range of gaps, and boundaries and dirt, and can spread aside to make room. A co-reactant can also change it, as by hydrolysing a silane's remaining ligands. So these numbers don't say whether a real film grows. No barrier in a layer has been checked against a measurement.", "Forty cases on layers were searched again, from another seed and with twice the effort. In r²SCAN+rVV10, 76 bound states moved by 0.06 eV on average (5% of the binding), and three were lower by 0.2 to 0.9 eV. 126 reactions' tops moved by 0.15 eV (13% of their mean distance from the gas's level): 12 were lower by 0.2 to 1.3 eV, and 14 higher by 0.2 to 1.0. So the fastest rate at 250 °C moved over a hundredfold on 17 of 75 faces. Both searches share their potentials and their rules for sites, and can miss the same path.", "Outside the rates, energies are electronic ones, extrapolated to no smearing, with no zero-point, thermal or entropy terms and no spin–orbit coupling. They hold for this slab and coverage, and the slab's size wasn't varied for this case.", "These are calculated steps on ideal slabs, and no forecast of whether or where a film grows, even where the methods agree. A rule that we built on such steps called 22 of 50 published cases of selective deposition rightly (44%), where always saying “no selectivity” gets 25.", "The SiO₂ slab isn't in its lowest form. The values here count from the slab as it was prepared, unless they say otherwise."], "doubts": ["This is one patch of 1.5 nm² of one glass, whose sites differ from each other and from other patches'. It has strained small rings, and hollows about 5 Å deep."], "on_the_full_layer": {"the_layer_alone": {"room_above_the_roomiest_site_Å": 3.2, "gap_eV": {"r²SCAN+rVV10": 5.7, "HSE06-D3(BJ)": 6.59}, "band_edges_from_the_vacuum_eV": {"r²SCAN+rVV10": {"highest_filled": -6.93, "lowest_empty": -1.22}, "HSE06-D3(BJ)": {"highest_filled": -7.57, "lowest_empty": -0.97}}, "dipole_e_Å": 0.06}, "binding": {"value": {"quantity": "adsorption energy of the whole precursor, which is negative where it binds", "eV": {"r²SCAN+rVV10": -0.57, "HSE06-D3(BJ)": -0.72, "optB88-vdW": -0.73, "rev-vdW-DF2": -0.45}, "agreement": "The slab's 4 methods with dispersion agree on the sign, and span 0.28 eV, or 49% of r²SCAN+rVV10's value."}, "held_by": "no bond or hydrogen bond, going by distances", "shortest_distances_Å": {"its Cl to an inhibitor's H": 2.74}, "height_of_its_W_above_the_undisturbed_layer's_highest_heavy_atom_Å": 1.0, "bader_charge_of_the_bound_molecule_e": 0.0}, "reactions": [{"sort": "exchange of its Cl with the face's O–H", "equation": "O–H* + WCl₅ → O–WCl₄* + HCl"}, {"sort": "an attack across the Si–O bond that anchors the inhibitor", "equation": "O–[C₃H₉Si]* + WCl₅ → O–WCl₄* + [C₃H₉Si]Cl"}], "not_searched": ["The clean face's reaction WCl₅ → WCl₄* + Cl* wasn't searched here."], "rates": {"celsius": [250, 400, 550], "gas_pressure_Pa": 10, "log10_collisions_with_a_site_per_second": [4.1, 4.0, 4.0], "the_whole_molecule": {"vibrations": "estimated", "entropy_of_adsorption_J_per_mol_K_at_400_C_and_1_bar": -170, "desorption": {"log10_rate_constant_per_second": {"r²SCAN+rVV10": [12.5, "at once", "at once"], "rev-vdW-DF2": ["at once", "at once", "at once"], "optB88-vdW": [11.0, 12.3, 13.1], "HSE06-D3(BJ)": [11.1, 12.4, 13.2]}}, "log10_share_of_sites_taken_if_it_did_not_react": {"r²SCAN+rVV10": [-8.5, -9.5, -10.1], "rev-vdW-DF2": [-9.6, -10.4, -10.8], "optB88-vdW": [-7.0, -8.3, -9.1], "HSE06-D3(BJ)": [-7.0, -8.4, -9.2], "spread": [2.6, 2.1, 1.7]}}, "reactions": [{"equation": "O–H* + WCl₅ → O–WCl₄* + HCl"}, {"equation": "O–[C₃H₉Si]* + WCl₅ → O–WCl₄* + [C₃H₉Si]Cl, where the inhibitor's group is in square brackets", "vibrations": "estimated", "over_its_transition_state_from_the_bound_molecule": {"log10_prefactor_per_second_at_400_C": 12.6, "arrhenius_activation_energy_eV_at_400_C": {"r²SCAN+rVV10": 1.91, "rev-vdW-DF2": 1.89, "optB88-vdW": 1.85, "HSE06-D3(BJ)": 2.01}, "log10_rate_constant_per_second": {"r²SCAN+rVV10": [-5.8, -1.7, 0.9], "rev-vdW-DF2": [-5.5, -1.5, 1.1], "optB88-vdW": [-5.2, -1.3, 1.3], "HSE06-D3(BJ)": [-6.8, -2.5, 0.3], "spread": [1.6, 1.2, 1.0]}}, "log10_reverse_rate_constant_per_second": {"r²SCAN+rVV10": [4.3, 6.3, 7.6], "rev-vdW-DF2": [5.3, 7.1, 8.2], "optB88-vdW": [5.2, 7.0, 8.1], "HSE06-D3(BJ)": [3.4, 5.6, 7.0], "spread": [1.9, 1.5, 1.2]}, "log10_chance_that_a_colliding_molecule_reacts_before_it_leaves": {"r²SCAN+rVV10": [-18.3, -15.2, -13.1], "rev-vdW-DF2": [-19.2, -15.9, -13.7], "optB88-vdW": [-16.3, -13.6, -11.8], "HSE06-D3(BJ)": [-17.9, -14.8, -12.9], "spread": [2.9, 2.3, 1.9]}, "log10_rate_per_site_per_second_if_it_were_the_only_reaction": {"r²SCAN+rVV10": [-14.2, -11.1, -9.1], "rev-vdW-DF2": [-15.2, -11.9, -9.7], "optB88-vdW": [-12.2, -9.6, -7.8], "HSE06-D3(BJ)": [-13.8, -10.8, -8.9], "spread": [3.0, 2.3, 1.9]}}]}}, "on_the_layer_with_one_molecule_missing": {"the_layer_alone": {"room_above_the_roomiest_site_Å": 4.3, "gap_eV": {"r²SCAN+rVV10": 5.64, "HSE06-D3(BJ)": 6.53}, "band_edges_from_the_vacuum_eV": {"r²SCAN+rVV10": {"highest_filled": -7.07, "lowest_empty": -1.43}, "HSE06-D3(BJ)": {"highest_filled": -7.71, "lowest_empty": -1.18}}, "dipole_e_Å": -0.1}, "binding": {"value": {"quantity": "adsorption energy of the whole precursor, which is negative where it binds", "eV": {"r²SCAN+rVV10": -0.86, "HSE06-D3(BJ)": -0.98, "optB88-vdW": -0.94, "rev-vdW-DF2": -0.65}, "agreement": "The slab's 4 methods with dispersion agree on the sign, and span 0.33 eV, or 38% of r²SCAN+rVV10's value."}, "held_by": "bonding of its W to the face's O and hydrogen bonding of its Cl to the face's H", "shortest_distances_Å": {"its Cl to the face's H": 2.59, "its W to the face's O": 2.2}, "height_of_its_W_above_the_undisturbed_layer's_highest_heavy_atom_Å": -0.5, "bader_charge_of_the_bound_molecule_e": -0.09}, "reactions": [{"sort": "exchange of its Cl with the face's O–H", "equation": "O–H* + WCl₅ → O–WCl₄* + HCl"}, {"sort": "an attack across the Si–O bond that anchors the inhibitor", "equation": "O–[C₃H₉Si]* + WCl₅ → O–WCl₄* + [C₃H₉Si]Cl", "outcome": "DFT converged a saddle. On the way in between the inhibitors, the potential found no hump that lay above both its own top of the reaction and a level 1.1 eV under the gas.", "doubts": ["Some of these results are doubtful; see the notes after them."], "values": [{"quantity": "energy of the saddle, from the layer and the gas apart", "eV": {"r²SCAN+rVV10": 0.89, "HSE06-D3(BJ)": 0.82, "optB88-vdW": 0.72, "rev-vdW-DF2": 1.08}, "agreement": "The slab's 4 methods with dispersion agree on the sign, and span 0.36 eV, or 40% of r²SCAN+rVV10's value."}, {"quantity": "barrier, from the bound precursor to the saddle", "eV": {"r²SCAN+rVV10": 1.76, "HSE06-D3(BJ)": 1.81, "optB88-vdW": 1.66, "rev-vdW-DF2": 1.73}, "agreement": "The slab's 4 methods with dispersion span 0.15 eV, or 9% of r²SCAN+rVV10's value."}, {"quantity": "reaction energy with all the products on the surface, from the layer and the gas apart", "eV": {"r²SCAN+rVV10": -0.52, "HSE06-D3(BJ)": -0.64, "optB88-vdW": -0.57, "rev-vdW-DF2": -0.25}, "agreement": "The slab's 4 methods with dispersion agree on the sign, and span 0.39 eV, or 75% of r²SCAN+rVV10's value."}, {"quantity": "reaction energy with its last product in the gas, from the layer and the gas apart", "eV": {"r²SCAN+rVV10": -0.17, "HSE06-D3(BJ)": -0.22, "optB88-vdW": -0.03, "rev-vdW-DF2": -0.03}, "agreement": "The slab's 4 methods with dispersion agree on the sign, and span 0.19 eV, or 112% of r²SCAN+rVV10's value."}], "states": [{"state": "the reaction's top", "energy_eV": 0.89, "lengths_Å": {"Si112–Cl139": 3.75, "W138–O96": 1.99, "Si112–O96": 2.76, "W138–Cl139": 2.37}, "height_of_its_W_above_the_undisturbed_layer's_highest_heavy_atom_Å": -0.2, "bonded_neighbours_Å": {"O96": "Si74 1.64, W138 1.99", "Si112": "C117 1.82, C121 1.83, C113 1.83", "W138": "O96 1.99, Cl141 2.27, Cl143 2.31, Cl142 2.35, Cl140 2.35, Cl139 2.37", "Cl139": "W138 2.37"}, "bader_charges_e": {"O96": -1.43, "Si112": 2.83, "W138": 2.43, "Cl139": -0.57}, "moments_muB": {"cell": 1.0, "W138": 0.74}, "gap_eV": {"r²SCAN+rVV10": 0.59, "HSE06-D3(BJ)": 1.61}, "dipole_e_Å": -0.91}, {"state": "the products on the surface", "energy_eV": -0.52, "lengths_Å": {"Si112–Cl139": 2.19, "W138–O96": 1.86, "Si112–O96": 3.86, "W138–Cl139": 2.61}, "height_of_its_W_above_the_undisturbed_layer's_highest_heavy_atom_Å": -0.2, "bonded_neighbours_Å": {"O96": "Si74 1.63, W138 1.86", "Si112": "C113 1.84, C121 1.84, C117 1.85, Cl139 2.19", "W138": "O96 1.86, Cl143 2.26, Cl141 2.29, Cl142 2.31, Cl140 2.38, Cl139 2.61", "Cl139": "Si112 2.19, W138 2.61"}, "bader_charges_e": {"O96": -1.35, "Si112": 2.92, "W138": 2.44, "Cl139": -0.72}, "moments_muB": {"cell": 1.0, "W138": 0.73}, "gap_eV": {"r²SCAN+rVV10": 0.95, "HSE06-D3(BJ)": 2.01}, "dipole_e_Å": -0.72}, {"state": "the surface without what leaves", "energy_eV": -0.17, "lengths_Å": {"W138–O96": 1.81}, "height_of_its_W_above_the_undisturbed_layer's_highest_heavy_atom_Å": -0.4, "bonded_neighbours_Å": {"O96": "Si74 1.65, W138 1.81", "W138": "O96 1.81, Cl143 2.25, Cl141 2.25, Cl142 2.31, Cl140 2.36"}, "bader_charges_e": {"O96": -1.3, "W138": 2.41}, "moments_muB": {"cell": 1.0, "W138": 0.74}, "gap_eV": {"r²SCAN+rVV10": 1.08, "HSE06-D3(BJ)": 2.15}, "dipole_e_Å": -0.45}], "notes_on_the_results": {"doubts": ["Its saddle wasn't followed down to the reactants and the products."]}}], "not_searched": ["The clean face's reaction WCl₅ → WCl₄* + Cl* wasn't searched here."], "rates": {"celsius": [250, 400, 550], "gas_pressure_Pa": 10, "log10_collisions_with_a_site_per_second": [4.1, 4.0, 4.0], "the_whole_molecule": {"vibrations": "estimated", "entropy_of_adsorption_J_per_mol_K_at_400_C_and_1_bar": -181, "desorption": {"log10_prefactor_per_second_at_400_C": 17.3, "arrhenius_activation_energy_eV_at_400_C": {"r²SCAN+rVV10": 0.79, "rev-vdW-DF2": 0.58, "optB88-vdW": 0.87, "HSE06-D3(BJ)": 0.91}, "log10_rate_constant_per_second": {"r²SCAN+rVV10": [9.6, 11.4, 12.4], "rev-vdW-DF2": [11.7, 12.9, "at once"], "optB88-vdW": [8.9, 10.8, 12.0], "HSE06-D3(BJ)": [8.5, 10.5, 11.7], "spread": [3.2, 2.4, null]}}, "log10_share_of_sites_taken_if_it_did_not_react": {"r²SCAN+rVV10": [-5.6, -7.3, -8.4], "rev-vdW-DF2": [-7.6, -8.9, -9.7], "optB88-vdW": [-4.8, -6.8, -8.0], "HSE06-D3(BJ)": [-4.4, -6.5, -7.7], "spread": [3.2, 2.4, 2.0]}}, "reactions": [{"equation": "O–H* + WCl₅ → O–WCl₄* + HCl"}, {"equation": "O–[C₃H₉Si]* + WCl₅ → O–WCl₄* + [C₃H₉Si]Cl, where the inhibitor's group is in square brackets", "vibrations": "estimated", "over_its_transition_state_from_the_bound_molecule": {"log10_prefactor_per_second_at_400_C": 13.2, "log10_rate_constant_per_second": {"r²SCAN+rVV10": [-4.2, -0.4, 2.1], "rev-vdW-DF2": [-4.0, -0.2, 2.3], "optB88-vdW": [-3.4, 0.3, 2.7], "HSE06-D3(BJ)": [-4.7, -0.7, 1.8], "spread": [1.3, 1.0, 0.9]}}, "log10_rate_per_site_per_second_if_it_were_the_only_reaction": {"r²SCAN+rVV10": [-9.8, -7.7, -6.3], "rev-vdW-DF2": [-11.6, -9.1, -7.5], "optB88-vdW": [-8.2, -6.4, -5.3], "HSE06-D3(BJ)": [-9.1, -7.2, -5.9], "spread": [3.4, 2.7, 2.2]}}]}}, "run_times": ["annealing of the layer with the learned potential PET-MAD and D3(BJ), 2 runs (137 to 149 atoms): 374 to 556 s each on 16 vCPUs (AMD EPYC).", "search for the precursor's poses on the layer with the learned potential PET-MAD and D3(BJ), 2 runs (143 to 155 atoms): 822 to 839 s each on 16 vCPUs (AMD EPYC).", "search for the precursor's reaction in the layer with the learned potential PET-MAD and D3(BJ), 4 runs (143 to 155 atoms): 3,296 to 3,493 s each on 16 vCPUs (AMD EPYC).", "r²SCAN+rVV10 relaxation of a molecule in the DFT code, with the learned potential PET-MAD choosing the steps, 4 runs (2 to 14 atoms): 15 to 269 s each on 8 vCPUs (AMD EPYC, Intel Xeon).", "r²SCAN+rVV10 single point of a molecule in the DFT code, with a search for lower electronic states, 4 runs (2 to 14 atoms): 16 to 47 s each on 8 vCPUs (AMD EPYC).", "r²SCAN+rVV10 relaxation, with the learned potential PET-MAD choosing the steps, 18 runs (129 to 155 atoms): 31 to 1,066 s each on 16 vCPUs (AMD EPYC, Intel Xeon).", "anneals by molecular dynamics, and relaxations with a learned potential, and not DFT, 6 runs (143 to 155 atoms): 103 to 227 s each on one shared H100.", "r²SCAN+rVV10 single point, with a search for lower electronic states, 16 runs (129 to 155 atoms): 84 to 487 s each on 16 vCPUs (AMD EPYC, Intel Xeon).", "r²SCAN+rVV10 search for a saddle in the DFT code, with the learned potential PET-MAD choosing the steps, 4 runs (143 to 155 atoms): 236 to 1,775 s each on 16 vCPUs (AMD EPYC, Intel Xeon).", "rev-vdW-DF2 single point, with a search for lower electronic states, 2 runs (137 to 149 atoms): 59 to 65 s each on 16 vCPUs (AMD EPYC).", "optB88-vdW single point, with a search for lower electronic states, 2 runs (137 to 149 atoms): 66 to 127 s each on 16 vCPUs (Intel Xeon).", "HSE06-D3(BJ) single point, with a search for lower electronic states, 2 runs (137 to 149 atoms): 14 to 16 s each on one H200.", "rev-vdW-DF2 single point of a molecule in the DFT code, with a search for lower electronic states, 4 runs (2 to 14 atoms): 15 to 61 s each on 8 vCPUs (AMD EPYC, Intel Xeon).", "optB88-vdW single point of a molecule in the DFT code, with a search for lower electronic states, 4 runs (2 to 14 atoms): 11 to 53 s each on 8 vCPUs (AMD EPYC, Intel Xeon).", "HSE06-D3(BJ) single point of a molecule in the DFT code, with a search for lower electronic states (6 atoms): 82 s on 16 vCPUs (AMD EPYC).", "HSE06-D3(BJ) single point of a molecule in the DFT code, with a search for lower electronic states, 3 runs (2 to 14 atoms): 14 to 76 s each on 8 vCPUs (AMD EPYC, Intel Xeon).", "rev-vdW-DF2 single points on 7 structures in the DFT code, with a search for lower electronic states, 2 runs (143 to 155 atoms): 664 to 1,775 s each on 16 vCPUs (AMD EPYC, Intel Xeon).", "optB88-vdW single points on 7 structures in the DFT code, with a search for lower electronic states, 2 runs (143 to 155 atoms): 804 to 1,264 s each on 16 vCPUs (AMD EPYC, Intel Xeon).", "HSE06-D3(BJ) single points on 7 structures in the DFT code, with a search for lower electronic states, 2 runs (143 to 155 atoms): 3,688 to 4,526 s each on 16 vCPUs (AMD EPYC, Intel Xeon)."]}